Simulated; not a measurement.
{"material": "amorphous SiO₂/largely crystalline HfO₂ with an oxide layer of 75% Ta and 25% Pr", "family": "dipole layers between amorphous silica and largely crystalline hafnia", "design": {"dopant": "Pr", "codopant": "Ta", "share": 75}, "added_cations_1e14_per_cm2": {"Pr": 1.81, "Ta": 5.44}, "method": "Learned potentials made this structure. NEP89 quenched the two films, and PET-MAD relaxed them, and then, with every mass set to 25 u, melted the middle of the stack at 5000 K, held it at 3200 K for 4.5 ps, cooled it to 1400 K in 9 ps and then to 100 K, and relaxed it. r²SCAN in our DFT code at 500 eV (PAW, Γ point, dipole correction) then relaxed it for up to 12 steps, towards 0.12 eV/Å. Atoms tagged 0 stayed where the potentials put them, and those tagged 2 moved as one body. The undoped stacks' and crystalline oxides' values were calculated beforehand in our DFT code, with the same PAW files. A threshold shift is the vacuum step of a blank, which is the same stack with a layer of HfO₂, less this stack's. The learned potential is poor for open 4f shells, so it melted La in place of Pr, and only the DFT relaxation tells the two apart. There Pr is trivalent, with its 4f electrons held in the core, so their levels are left out of the gap.", "check_against_measurements": "This method missed its check: for six elements, differences between mean shifts were 0.32 V off, where 0.25 was allowed and predicting no change gives 0.44. That supports a large change's direction, and not its size. The other quantities are unchecked. No measured shift was compared for Pr.", "limits": "There is no silicon channel, gate metal or fixed charge, and the layer was put at the interface by hand. The potentials have no explicit long-range electrostatics. PET-MAD's energies favour large dipoles more than r²SCAN's do, so it probably exaggerates differences between layers. The slab's free faces can set its gap. The melt's height is fixed by an assumed volume for each oxide, which the added thickness mostly repeats.", "note": "This is one small glass. Its step scatters from glass to glass by 0.6 to 1.2 V, depending on the layer, so only the mean of many is a prediction. A state's shares are as our DFT code divides it among the atoms, and another division would give other shares.", "caution": "Some of these results are doubtful; see the notes after them.", "zero_of_the_shifts": "The blank only adds HfO₂ to HfO₂, which should shift nothing, yet its vacuum step lies 0.26 ± 0.05 V from that of the stack with no layer, for an unknown cause. So the zero of these shifts is unsure by about that much, and those from the blank were mostly more negative than the measured ones. This layer's mean shift is negative from the blank and positive from the stack with no layer, so the calculation doesn't show which way it moves a threshold.", "threshold_shift_of_all_cells_V": {"mean": -0.26, "standard_error": 0.074, "cells": 127, "mean_from_the_stack_with_no_layer": 0.009}, "r2SCAN": {"vacuum_step_hafnia_less_silica_eV": -0.661, "slab_gap_eV": 3.93, "highest_filled_state_shares": {"Si": 0.0, "O": 0.94, "Hf": 0.04, "Pr": 0.02, "Ta": 0.0}, "lowest_empty_state_shares": {"Si": 0.01, "O": 0.35, "Hf": 0.01, "Pr": 0.0, "Ta": 0.62}, "threshold_shift_V": -1.314, "largest_force_left_eV_per_angstrom": 0.069, "dopants": {"Pr": {"effective_coordination_number": 6.05, "oxygen_bond_angstrom": 2.438, "share_of_its_oxygens_on_Si": 0.23, "share_of_its_oxygens_on_Hf": 0.62}, "Ta": {"effective_coordination_number": 4.5, "oxygen_bond_angstrom": 1.894, "share_of_its_oxygens_on_Si": 0.42, "share_of_its_oxygens_on_Hf": 0.25}}, "Si_O_Si_bridges": 42, "oxygens_on_one_Si": 12, "O_O_bonds": 0}, "structure_from_the_learned_potentials": {"cell_angstrom": [10.5, 10.5, 30.0], "elements": "Si Si O O O Si O Si Si O O Si O O Si O O O O O O Si O O Si Si Si Si O O O Si O O O O Si O Si O O O O O Si O O O Si O O Si O Si O O Si O O O Si O Si O O O O O Si O Si O O O O Hf O Hf O Hf O O Hf O Hf Hf O O Hf O O O Hf O Hf O Hf O O O Hf O Hf O Hf Hf O Hf O O O O O O O O O O O O Hf O O O O Hf Hf O O Hf O O O Hf Hf Hf O Hf O O Hf O O O O O O O O O O O Pr Ta Ta O O O Ta O O Ta O Ta O Pr O Ta O O", "tags": "01101100010001111011011010111101100111011111110010010011101000001100010021211111222212222112121221111122111221211121212122121212122221222111221111111111111111111111111111", "positions_angstrom": [[5.265, 9.789, 6.312], [7.428, 5.887, 9.345], [3.524, 2.353, 12.765], [4.364, 3.748, 6.717], [8.476, 5.347, 10.48], [1.553, 5.729, 12.256], [2.082, 4.79, 7.368], [4.171, 7.804, 8.326], [0.012, 1.104, 7.039], [5.274, 9.484, 11.05], [4.382, 6.175, 8.045], [0.307, 8.926, 6.048], [2.952, 1.602, 7.522], [7.337, 2.95, 15.649], [9.225, 9.38, 11.028], [9.165, 4.365, 13.833], [4.177, 8.993, 15.079], [5.263, 8.869, 7.69], [9.059, 0.441, 10.621], [8.658, 6.861, 13.456], [6.665, 4.502, 8.838], [3.662, 9.605, 10.627], [1.788, 2.915, 9.287], [0.81, 10.486, 6.151], [7.268, 1.833, 16.91], [8.231, 9.89, 6.285], [7.083, 7.183, 13.78], [6.363, 8.244, 11.209], [9.619, 2.979, 10.947], [1.834, 7.263, 11.865], [0.596, 0.721, 8.537], [9.848, 4.474, 10.368], [5.192, 4.258, 13.443], [3.448, 6.298, 5.676], [4.139, 8.991, 5.386], [7.768, 8.959, 11.601], [1.472, 8.709, 12.484], [5.48, 4.89, 16.932], [2.056, 1.378, 8.855], [2.72, 9.608, 11.956], [9.468, 8.35, 9.813], [5.764, 8.742, 17.236], [6.516, 7.149, 9.96], [4.949, 3.783, 10.874], [9.736, 5.871, 14.193], [2.908, 4.865, 12.26], [1.498, 8.148, 5.257], [10.365, 4.466, 8.844], [8.478, 1.853, 11.131], [6.758, 9.815, 5.626], [2.825, 8.132, 7.467], [6.015, 3.296, 9.749], [8.307, 6.558, 8.137], [2.994, 7.885, 5.86], [3.656, 8.192, 9.803], [3.019, 0.381, 9.79], [4.149, 3.806, 12.293], [8.932, 0.849, 6.676], [0.762, 5.823, 13.67], [9.318, 9.075, 5.358], [3.603, 5.219, 6.937], [0.397, 2.699, 6.929], [4.455, 2.186, 7.324], [5.073, 0.924, 6.487], [0.516, 5.136, 11.209], [7.164, 2.368, 10.387], [5.297, 2.321, 8.723], [10.45, 8.149, 7.466], [1.056, 3.74, 8.038], [6.092, 7.285, 12.499], [9.045, 8.014, 8.296], [8.076, 9.159, 7.718], [2.084, 5.73, 24.683], [0.002, 9.24, 12.023], [9.079, 5.73, 24.68], [9.004, 8.685, 19.19], [5.971, 2.156, 17.74], [3.838, 6.064, 20.607], [3.767, 4.703, 19.14], [7.329, 0.665, 20.695], [9.072, 2.92, 24.739], [2.078, 0.479, 24.689], [0.33, 1.771, 24.317], [0.334, 0.518, 22.734], [9.206, 3.389, 19.207], [9.086, 9.609, 23.22], [9.084, 0.481, 24.691], [0.33, 3.244, 22.931], [3.831, 7.019, 24.316], [6.99, 8.606, 14.567], [7.302, 0.415, 16.126], [5.581, 8.169, 24.743], [7.329, 5.911, 20.614], [5.577, 0.479, 24.676], [2.196, 8.658, 19.252], [7.339, 0.512, 22.733], [2.082, 4.357, 23.212], [0.452, 2.091, 18.945], [2.12, 4.658, 21.096], [0.336, 4.666, 19.334], [5.364, 3.44, 19.156], [5.628, 7.159, 20.802], [9.077, 4.355, 23.214], [7.317, 5.766, 22.734], [0.341, 6.119, 20.7], [3.82, 0.814, 20.587], [8.96, 1.878, 20.601], [5.574, 4.359, 23.216], [2.084, 2.922, 24.74], [9.022, 4.603, 21.066], [2.081, 8.172, 24.742], [0.37, 9.842, 19.159], [2.107, 9.893, 21.014], [2.043, 1.919, 20.92], [7.336, 8.49, 22.931], [5.562, 4.636, 21.028], [5.576, 5.727, 24.694], [9.109, 9.876, 21.071], [3.819, 0.51, 22.728], [5.011, 0.882, 15.075], [5.582, 9.601, 23.213], [5.574, 2.92, 24.74], [9.118, 7.15, 20.675], [3.832, 8.486, 22.923], [8.598, 1.914, 17.813], [3.826, 1.77, 24.31], [2.098, 3.396, 19.394], [3.828, 3.234, 22.915], [3.844, 7.424, 19.007], [7.33, 7.019, 24.318], [0.334, 8.49, 22.921], [0.336, 5.767, 22.729], [7.324, 3.24, 22.921], [0.346, 0.772, 20.616], [0.334, 7.023, 24.312], [2.083, 9.608, 23.214], [3.836, 5.763, 22.732], [5.543, 8.618, 19.339], [2.047, 7.228, 20.777], [5.556, 9.889, 21.088], [7.327, 1.773, 24.312], [9.086, 8.169, 24.743], [1.65, 6.618, 16.294], [7.335, 7.259, 18.937], [0.48, 7.078, 18.697], [6.544, 6.045, 14.804], [2.089, 9.074, 17.093], [3.684, 2.191, 19.051], [7.292, 4.429, 19.097], [2.054, 0.969, 15.282], [7.308, 9.864, 19.187], [9.895, 1.74, 15.015], [0.058, 0.321, 16.899], [2.561, 8.097, 15.57], [3.485, 1.828, 14.642], [9.324, 4.529, 17.445], [3.589, 3.508, 15.435], [3.74, 6.494, 15.042], [8.587, 2.667, 14.283], [1.697, 4.154, 17.396], [3.865, 9.921, 19.14], [4.79, 5.03, 15.216], [1.47, 8.65, 14.115], [0.515, 5.55, 17.373], [9.273, 9.012, 17.284], [7.552, 5.972, 17.022], [8.086, 1.745, 12.714], [5.882, 9.656, 15.67], [5.734, 1.926, 20.533], [9.722, 6.171, 15.756]]}, "structure_after_r2SCAN": {"cell_angstrom": [10.5, 10.5, 30.0], "elements": "Si Si O O O Si O Si Si O O Si O O Si O O O O O O Si O O Si Si Si Si O O O Si O O O O Si O Si O O O O O Si O O O Si O O Si O Si O O Si O O O Si O Si O O O O O Si O Si O O O O Hf O Hf O Hf O O Hf O Hf Hf O O Hf O O O Hf O Hf O Hf O O O Hf O Hf O Hf Hf O Hf O O O O O O O O O O O O Hf O O O O Hf Hf O O Hf O O O Hf Hf Hf O Hf O O Hf O O O O O O O O O O O Pr Ta Ta O O O Ta O O Ta O Ta O Pr O Ta O O", "tags": "01101100010001111011011010111101100111011111110010010011101000001100010021211111222212222112121221111122111221211121212122121212122221222111221111111111111111111111111111", "positions_angstrom": [[5.265, 9.789, 6.312], [7.44, 5.88, 9.355], [3.568, 2.449, 12.827], [4.364, 3.748, 6.717], [8.499, 5.353, 10.481], [1.569, 5.769, 12.262], [2.082, 4.79, 7.368], [4.171, 7.804, 8.326], [0.012, 1.104, 7.039], [5.29, 9.464, 11.049], [4.382, 6.175, 8.045], [0.307, 8.926, 6.048], [2.952, 1.602, 7.522], [7.432, 3.014, 15.699], [9.243, 9.401, 11.03], [9.256, 4.378, 13.886], [4.259, 9.068, 15.138], [5.263, 8.869, 7.69], [9.042, 0.457, 10.616], [8.728, 6.883, 13.457], [6.665, 4.502, 8.838], [3.681, 9.608, 10.624], [1.794, 2.916, 9.28], [0.81, 10.486, 6.151], [7.395, 1.913, 16.98], [8.231, 9.89, 6.285], [7.17, 7.242, 13.818], [6.392, 8.238, 11.238], [9.626, 2.979, 10.933], [1.796, 7.305, 11.851], [0.596, 0.721, 8.537], [9.87, 4.477, 10.379], [5.237, 4.38, 13.464], [3.448, 6.298, 5.676], [4.139, 8.991, 5.386], [7.795, 8.964, 11.609], [1.49, 8.751, 12.498], [5.597, 4.971, 16.997], [2.056, 1.378, 8.855], [2.745, 9.628, 11.948], [9.474, 8.372, 9.807], [5.886, 8.815, 17.282], [6.534, 7.136, 9.99], [4.965, 3.808, 10.892], [9.79, 5.899, 14.23], [2.953, 4.952, 12.247], [1.498, 8.148, 5.257], [10.365, 4.466, 8.844], [8.477, 1.867, 11.158], [6.758, 9.815, 5.626], [2.825, 8.132, 7.467], [6.013, 3.3, 9.762], [8.307, 6.558, 8.137], [2.994, 7.885, 5.86], [3.656, 8.196, 9.796], [3.033, 0.382, 9.778], [4.191, 3.891, 12.331], [8.932, 0.849, 6.676], [0.816, 5.857, 13.694], [9.318, 9.075, 5.358], [3.603, 5.219, 6.937], [0.397, 2.699, 6.929], [4.455, 2.186, 7.324], [5.073, 0.924, 6.487], [0.54, 5.119, 11.233], [7.155, 2.376, 10.414], [5.297, 2.321, 8.723], [10.45, 8.149, 7.466], [1.056, 3.74, 8.038], [6.149, 7.309, 12.552], [9.045, 8.014, 8.296], [8.076, 9.159, 7.718], [2.214, 5.868, 24.763], [0.022, 9.29, 12.027], [9.209, 5.868, 24.76], [9.12, 8.813, 19.247], [6.13, 2.271, 17.846], [3.971, 6.188, 20.685], [3.897, 4.824, 19.222], [7.453, 0.778, 20.779], [9.202, 3.059, 24.819], [2.208, 0.618, 24.769], [0.46, 1.91, 24.397], [0.464, 0.656, 22.814], [9.33, 3.496, 19.277], [9.216, 9.747, 23.3], [9.214, 0.619, 24.771], [0.459, 3.382, 23.011], [3.961, 7.158, 24.395], [7.097, 8.684, 14.576], [7.366, 0.489, 16.211], [5.711, 8.308, 24.822], [7.473, 6.04, 20.687], [5.707, 0.618, 24.756], [2.329, 8.774, 19.331], [7.469, 0.651, 22.813], [2.212, 4.496, 23.292], [0.588, 2.186, 18.995], [2.244, 4.79, 21.168], [0.458, 4.755, 19.41], [5.497, 3.558, 19.249], [5.772, 7.288, 20.861], [9.206, 4.493, 23.294], [7.447, 5.904, 22.813], [0.474, 6.223, 20.772], [3.95, 0.931, 20.667], [9.079, 1.992, 20.648], [5.704, 4.498, 23.296], [2.214, 3.06, 24.82], [9.153, 4.723, 21.136], [2.211, 8.31, 24.821], [0.51, 9.949, 19.246], [2.245, 10.023, 21.088], [2.162, 2.048, 20.991], [7.466, 8.628, 23.01], [5.696, 4.765, 21.101], [5.706, 5.866, 24.774], [9.232, 10.006, 21.142], [3.949, 0.649, 22.808], [5.121, 0.938, 15.056], [5.712, 9.74, 23.292], [5.704, 3.058, 24.82], [9.26, 7.268, 20.74], [3.962, 8.625, 23.002], [8.753, 1.995, 17.848], [3.956, 1.909, 24.389], [2.232, 3.515, 19.473], [3.958, 3.372, 22.995], [3.977, 7.539, 19.081], [7.46, 7.158, 24.397], [0.464, 8.628, 23.0], [0.466, 5.906, 22.808], [7.454, 3.378, 23.001], [0.476, 0.883, 20.694], [0.464, 7.162, 24.391], [2.213, 9.746, 23.294], [3.965, 5.902, 22.811], [5.673, 8.739, 19.404], [2.171, 7.358, 20.846], [5.681, 10.012, 21.158], [7.457, 1.912, 24.391], [9.216, 8.308, 24.823], [1.667, 6.73, 16.285], [7.48, 7.366, 18.988], [0.621, 7.153, 18.752], [6.655, 6.125, 14.88], [2.187, 9.171, 17.146], [3.817, 2.306, 19.137], [7.424, 4.553, 19.164], [2.157, 1.072, 15.384], [7.425, 9.989, 19.255], [9.953, 1.747, 15.079], [0.23, 0.483, 17.009], [2.63, 8.192, 15.614], [3.586, 1.902, 14.696], [9.436, 4.616, 17.514], [3.737, 3.563, 15.518], [3.822, 6.567, 15.154], [8.664, 2.679, 14.325], [1.814, 4.273, 17.458], [3.992, 10.041, 19.207], [4.896, 5.114, 15.287], [1.548, 8.723, 14.125], [0.611, 5.643, 17.429], [9.408, 9.142, 17.366], [7.651, 6.042, 17.103], [8.13, 1.766, 12.746], [5.985, 9.719, 15.706], [5.869, 2.048, 20.617], [9.756, 6.226, 15.79]]}, "notes_on_the_results": {"known_limit": "Where our DFT code holds a lanthanide's 4f shell in the core, it uses pslibrary's PAW files with an added f projector. That projector was set by agreement with VASP, so a repeat in VASP isn't wholly independent. "}, "run_times": ["melt and quench of 2 cells with the learned potential PET-MAD, 64 runs (170 atoms): 3,091 to 5,997 s each on 4 vCPUs (AMD EPYC, Intel Xeon).", "r²SCAN relaxation in our DFT code, 128 runs (170 atoms): 136 to 836 s each on 16 vCPUs (AMD EPYC, Intel Xeon).", "HSE06 single point in our DFT code, 4 runs (170 atoms): 491 to 578 s each on 16 vCPUs (AMD EPYC)."]}